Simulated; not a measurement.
{"formula": "Y6CoZn", "space_group": "I4/mmm", "property": "relaxed structure and formation energy", "method": {"name": "r²SCAN", "program": "dft", "known_error": "On magnetic metals in our tests, it missed measured formation enthalpies by 0.08 eV per atom and volumes by 2% on average. Its competing phases and elements may have used any of our builds. Put on one zero, their energies agreed within 0.13 meV per atom in nine of ten, but about one magnetic run in fifty ended in another state."}, "notes": ["A learned potential took the relaxation's first steps, and DFT finished it. No distortion of lower symmetry was looked for, except any that an order of spins or orbitals brings, so the crystal may be unstable against one.", "The hull is built from a list of measured and predicted phases of these elements, in the same method. Most of those were relaxed by a learned potential and then loosely by DFT, which in a few left the potential's cell as it was.", "In our tests the cohesive energies of 22 transition metals missed by 0.4 eV per atom on average, and a compound carries its elements' errors in proportion.", "The states at the Fermi level are averaged over about 0.1 eV.", "A label such as Y1 counts that element's sites, in the structure's order.", "The formation energy is relative to hcp Y (ferromagnetic in r²SCAN, unlike the real metal; the moments lower that metal by about 40 meV per Y atom), ferromagnetic fcc Co (lower in r²SCAN than its usual form) and hcp Zn.", "Our list of phases has no other structure of this formula, so none was compared.", "r²SCAN puts the magnetic metals Cr, Fe and Co too low in energy beside many of their compounds, so one that has been made can seem unstable, most of all where that element is among its competing phases. In our tests, the formation energies of CoSb, Co₂P, Zr₂Co, HfCo₂, FeGe, FeSi and Cr₃Si lay about 0.1 to 0.2 eV per atom above measured ones, but those of Pt's alloys with Cr or Fe (CrPt₃, FePt, FePt₃ and Fe₃Pt) lay about as far below.", "A non-collinear magnetic order, of which none was calculated, may be lower.", "r²SCAN can give a metal moments that are too large, or that the real one lacks, and can choose the wrong order."], "caution": "Some of these results are doubtful; see the notes after them.", "structure": {"cell": {"a": 4.99, "c": 17.754}, "sites": [["Y", "4e", 0, 0, 0.2505], ["Y", "8g", 0, 0.5, 0.0954], ["Co", "2a", 0, 0, 0], ["Zn", "2b", 0, 0, 0.5]], "relaxed_in": "r²SCAN", "before_relaxation": {"source": "a calculated one from the Alexandria database", "space_group": "I4/mmm", "cell": {"a": 4.958, "c": 17.462}, "sites": [["Y", "4e", 0, 0, 0.2514], ["Y", "8g", 0, 0.5, 0.0959], ["Co", "2a", 0, 0, 0], ["Zn", "2b", 0, 0, 0.5]]}}, "values": {"formation_energy_eV_per_atom": -0.077, "energy_above_hull_meV_per_atom": 54, "cohesive_energy_eV_per_atom": 3.94, "band_gap_eV": 0.0, "states_at_fermi_level_per_eV_per_atom": 0.86, "unenhanced_sommerfeld_coefficient_mJ_per_K2_per_mol_of_atoms": 2.04, "density_g_per_cm3": 4.94, "volume_Å3_per_atom": 27.63, "magnetic_order": "antiferromagnetic", "kind_of_order_is_decided_in_this_method": true, "net_moment_μB_per_formula_unit": 0.0, "dimensions_of_bonding": 3, "is_polar": false, "nearest_neighbours_Å": {"Y–Co": 3.02, "Y–Zn": 3.02, "Y–Y": 3.39}, "neighbours": {"Y1": "12 Y (4 at 3.53, 4 at 3.70 and 4 at 3.72 Å) [cuboctahedron]", "Y2": "2 Co at 3.02 Å, 2 Zn at 3.02 Å and 9 Y at 3.39 to 3.72 Å", "Co": "8 Y at 3.02 Å [cube]", "Zn": "8 Y at 3.02 Å [cube]"}, "shortest_distances_of_other_pairs_Å": {"Co–Zn": 3.53}, "lowest_mixture_of_other_formulas": [{"formula": "Y2Zn", "space_group": "Pnma", "share_of_atoms": 0.375, "formation_energy_eV_per_atom": -0.273, "structure_is_from": "OQMD"}, {"formula": "Y", "share_of_atoms": 0.375}, {"formula": "YCo", "space_group": "R-3m", "share_of_atoms": 0.25, "formation_energy_eV_per_atom": -0.116, "structure_is_from": "the Materials Project"}], "energy_above_that_mixture_meV_per_atom": 54}, "notes_on_the_results": {"notes": ["In its magnetic order, a distortion strains the crystal by up to 0.5% and shifts atoms by up to 0.05 Å, which is averaged out in the structure that is given."]}, "run_times": {"relaxation_and_ground_state": ["The learned potential PET-OMat, first guess at the structure, which DFT may not use (8 atoms): 11 s on 4 vCPUs (AMD EPYC).", "r²SCAN single point, 7 runs (8 atoms): from 15 s (243 k-points, light settings) to 59 s (392 k-points, spin-polarised) on 4 vCPUs (Intel Xeon), summing to 4.3 min.", "r²SCAN single point, 8 runs (spin-polarised): from 19 s (8 atoms, 8×8×8 k-mesh, light settings) to 3.6 min (32 atoms, 128 k-points, light settings) on 16 vCPUs, summing to 9.1 min.", "r²SCAN relaxation, 2 runs (spin-polarised): 21 s (8 atoms, 243 k-points, 5 steps) and 68 s (16 atoms, 96 k-points, 6 steps) on 16 vCPUs (Intel Xeon).", "r²SCAN single point with band energies (16 atoms, 288 k-points, bands at 168 k-points, spin-polarised): 2.4 min on 16 vCPUs (Intel Xeon).", "Together these used 3.7 vCPU-hours."]}}